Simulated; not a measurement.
{"formula": "CuSbS2", "space_group": "Pnma", "property": "point defect", "of": {"defect": "interstitial Cu"}, "method": {"name": "r²SCAN+rVV10 supercell at one k-point, searched from several starting structures in PBEsol, corrected for its size, and set against HSE06's band edges", "program": "VASP 6.6.1, with our DFT code for the band edges and the permittivity, and pydefect 0.10.1 for the correction", "known_error": "This sort of defect wasn't checked systematically, but donors' levels deeper than 0.1 eV were 0.4 eV from measured ones on average, and anion vacancies' 0.6 eV; formation energies were 0.5 eV off for Schottky and Frenkel pairs, nearly all in halides, and a like calculation of neutral oxygen vacancies was 0.8 eV off."}, "notes": ["Charges from +3 to −1 were calculated, in a supercell of 64 atoms whose images lie 9.7 Å apart. There, at one mean-value k-point, away from Γ, VASP relaxed ten defect structures with PBEsol, and then, with r²SCAN+rVV10, the best at each charge that the defect held. A relaxation stops, often at its first step in the second functional, once it is predicted to gain under 4 meV more in the first or 8 meV in the second, and that gain is counted. One that runs out of steps may have up to 50 meV left. The size correction (after Kumagai and Oba) uses a static permittivity of 15 to 38 by axis.", "Where Cu has a partly filled d or f shell, its levels are less sure, since r²SCAN misplaces such a shell.", "Each charge's spin was chosen in PBEsol, at a k-point that splits degenerate levels, so a higher one may be the true one. Only its likeliest places were calculated, so a lower one may have been missed. Only the nearest neighbours are listed, so longer bonds may be left out.", "The remaining notes are on the crystal's structure and ground state.", "r²SCAN+rVV10 puts Cu's and Ag's filled d levels too high, so such a compound's gap is typically 0.6 to 1.1 eV too narrow, and can close."], "caution": "The crystal's structure or ground state is in some doubt; see the notes after the results.", "values": {"host_band_gap_eV": 1.62, "stable_charges": [1, -1], "transition_levels": [{"charges": "+1/-1", "above_valence_band_eV": 1.22, "below_conduction_band_eV": 0.4}], "formation_energy_with_fermi_level_at_valence_band_top_eV": {"+1": 0.3, "0": 1.79, "-1": 2.74}, "formation_energy_with_fermi_level_in_mid_gap_eV": 1.11, "growth_for_these_energies": {"favours_the_defect": "most", "chemical_potentials_from_elements_at_0_K_eV": {"Cu": -0.25}, "in_equilibrium_with": ["elemental Sb", "solid Cu₉Sb₄S₁₂ (structure by analogy)"]}, "capture_of_a_carrier": {"charge_before": -1, "captures": "hole", "zero_phonon_line_eV": 0.95, "relaxation_energy_eV": 0.31, "mean_phonon_energy_meV": 13, "huang_rhys_factor": 22.8, "classical_barrier_to_nonradiative_capture_eV": 0.34, "emission_peak_if_radiative_eV": 0.64, "emission_width_at_300_K_eV": 0.3}}, "structure": {"cell": {"a": 6.045, "b": 3.772, "c": 14.41}, "sites": [["Cu", "4c", 0.2458, 0.25, 0.1736], ["Sb", "4c", 0.2738, 0.25, 0.9364], ["S", "4c", 0.1216, 0.25, 0.3224], ["S", "4c", 0.378, 0.25, 0.5986]], "relaxed_in": "r²SCAN+rVV10", "starting_structure": "a measured one from the Crystallography Open Database"}, "ground_state": {"method": "r²SCAN+rVV10", "program": "our DFT code", "energy_above_hull_meV_per_atom": 2, "magnetic_order": "none"}, "notes_on_the_results": {"notes": ["Aligned by the mean electrostatic potential, HSE06's valence-band top lies 0.56 eV below r²SCAN+rVV10's, and its conduction-band bottom 0.08 eV above r²SCAN+rVV10's, whose gap is 0.98 eV with the supercell's settings. These values leave out spin–orbit coupling, which hardly changes the ground state's gap. Unless it is said below, a deep level stays put while those edges move, so its depth changes by that edge's shift.", "The level (+1/−1) takes more than one electron at once (negative U), and there the charge 0 lies 0.27 eV higher.", "At a charge of +1, it has 3 S at 2.26 to 2.28 Å and 4 Cu at 2.56 to 2.75 Å. At a charge of −1, it has 3 S at 2.21 to 2.30 Å and 1 Sb at 2.53 Å, and one Sb atom has moved 1.2 Å away from it.", "These energies put the crystal 2 meV per atom above its competing phases of other formulas, which is within the functional's error, so it is taken as level with them, which narrows the chemical potentials' range or fixes them. From its element at 0 K, whatever else that would form, it costs 0.25 eV less.", "At a charge of −1 the defect can capture a hole from the valence-band top, which frees 0.95 eV. The atoms then move, by 7.5 amu^½ Å in mass-weighted distance, and give 0.31 eV to phonons, so the emission peaks at 0.64 eV. Of that relaxation, 0.04 eV is the correction for the cell's size, mostly for the ions' polarisation beyond it. The motion and its forces are only those within the cell. By the forces that set off that motion, the phonons' mean energy is 13 meV, and so the Huang–Rhys factor is 23. That makes the band 0.15 eV wide at half its height in the cold, and 0.30 eV at 300 K. The two states' parabolas cross 0.34 eV up, which is the classical barrier to capture without light. Any error in HSE06's gap passes into these energies. This capture is at the level (0/−1), 0.95 eV above the valence-band top and 0.67 eV below the conduction-band bottom. That isn't among the levels above, since the state at a charge of 0 misses being stable by 0.27 eV where it comes nearest. In that state, with one unpaired electron, it has 3 S at 2.25 to 2.31 Å and 1 Sb at 2.56 Å, and one Sb atom has moved 0.9 Å away from it. Stiff modes rule the phonons' mean energy, so the Huang–Rhys factor is a lower bound. In our tests in GaN, this method's emission peaks were 0.15 to 0.9 eV too low.", "The remaining notes are on the crystal's structure and ground state.", "Learned potentials relaxed some other structures of this formula and put them higher, and DFT didn't calculate them, so one may still be lower."]}, "run_times": {"this_property": ["Our DFT code, r²SCAN single point, 2 runs (16 atoms): 13 s (30 k-points) and 25 s (120 k-points) on 4 vCPUs (Intel Xeon).", "Our DFT code, r²SCAN single point with band energies (16 atoms, 30 k-points, bands at 56 k-points): 8 s on 16 vCPUs (AMD EPYC).", "Our DFT code, r²SCAN single point with band energies, 5 runs (16 atoms): from 12 s (30 k-points, bands at 15 k-points) to 23 s (30 k-points, bands at 29 k-points) on 4 vCPUs, summing to 89 s.", "Our DFT code, HSE06 single point with band energies (16 atoms, 64 k-points, bands at 4 k-points): 4.4 min on 16 vCPUs (AMD EPYC).", "Our DFT code, r²SCAN DFPT Γ-point phonons, permittivity and Born charges with their ground state (16 atoms, 80 k-points, further k-points of its own for the field's response): 1.9 min on 16 vCPUs (AMD EPYC).", "pydefect, finite-size charge corrections, 11 runs: 2 to 4 s each on 4 vCPUs (AMD EPYC), summing to 31 s.", "Its runs, timed or not, include those on the perfect crystal, and any on an element, but not those behind its hull of competing phases."]}}